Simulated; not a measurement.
{"formula": "Ca2N", "space_group": "R-3m", "property": "the elastic constants, and the bulk, shear and Young's moduli", "method": {"name": "small strains, starting from the crystal as relaxed in revPBE+D3", "program": "our DFT code", "run_in": "revPBE+D3", "as_run": ["Our DFT code strained the relaxed crystal, in revPBE+D3."], "by_quantity": ["bulk modulus: revPBE+D3, Hill's mean"], "in_general": "The cell is strained slightly along each independent direction, its atoms are relaxed, and the elastic constants are read from the stresses, in the ground state's own method and magnetic order. The moduli are Hill's means for a dense polycrystal at 0 K. They say how a perfect crystal gives at first, and nothing of when it yields or breaks. Our DFT code, VASP or ABINIT gives the forces and stresses, and our own scripts fit the constants to them. Outside our DFT code they also relax the atoms, and they correct VASP's stress for its cutoff."}, "notes": ["Our DFT code strained the relaxed crystal, in revPBE+D3."], "caution": "Some of these results are doubtful; see the notes after them.", "structure": {"cell": {"a": 3.558, "c": 18.641}, "sites": [["Ca", "6c", 0, 0, 0.2658], ["N", "3a", 0, 0, 0]], "relaxed_in": "revPBE+D3", "starting_structure": "a measured one from the Crystallography Open Database"}, "values": {"bulk_modulus_in_GPa": 38, "shear_modulus_in_GPa": 18, "Young's_modulus_in_GPa": 46}, "notes_on_the_results": {"notes": ["Elastic constants in GPa (atoms relaxed under strains of about 2%, x along a and y in the plane of a and b): C₁₁ = 104, C₁₂ = 27.7, C₁₃ = 6.9, C₃₃ = 64.3, C₄₄ = 5.0, C₁₄ = −1.8.", "A polycrystal, by Hill's mean: bulk modulus 37.7 GPa, shear modulus 17.6 GPa, Young's modulus 45.8 GPa, Poisson's ratio 0.30. The crystal is so anisotropic that the mean is only a rough guide, since Reuss's and Voigt's bounds put the shear modulus between 10.3 and 25.0 GPa."]}, "run_times": {"this_calculation": ["Our DFT code, revPBE+D3 relaxation in a fixed cell for the elastic constants, 4 runs (3 atoms, 21×21×21 k-mesh): from 19 s (3 steps) to 25 s (5 steps) on 16 vCPUs (AMD EPYC), summing to 92 s."]}}